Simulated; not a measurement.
{"formula": "BaMgP2O7", "space_group": "P2_1/c", "property": "dielectric response", "method": {"name": "r²SCAN perturbation theory, at 0 K", "program": "dft", "known_error": "In our tests against measurements, in r²SCAN, electronic permittivities of main-group and closed-shell compounds were typically 4% too high (65 crystals), and static ones under 20 were 4% off (85, mostly measured at room temperature)."}, "notes": ["The indices and the reflectance, at normal incidence, hold well below the gap and above the vibrations, and the polarisability is by Clausius and Mossotti's relation. A single permittivity is a mean over directions, and the single index and the reflectance follow from the mean electronic permittivity. The principal indices are listed lowest first, and the birefringence is their spread.", "Tensors have x along a and y in the plane of a and b, and a Born tensor is that of the atom at its site's listed position, with a row for each direction of the field. An element's sites are numbered in the structure's order.", "The listed frequencies are harmonic, at Γ and transverse, with each degenerate set given once. Stability away from Γ wasn't calculated.", "The remaining notes are on the crystal's structure and ground state.", "The gap in r²SCAN is typically 20 to 30% too narrow, by our tests."], "structure": {"cell": {"a": 5.494, "b": 8.567, "c": 13.722, "beta": 112.14}, "sites": [["Ba", "4e", 0.0569, 0.3737, 0.2967], ["Mg", "4e", 0.3339, 0.1643, 0.1243], ["P", "4e", 0.3047, 0.6848, 0.5182], ["P", "4e", 0.3978, 0.5615, 0.1683], ["O", "4e", 0.0664, 0.655, 0.4189], ["O", "4e", 0.2543, 0.6423, 0.0554], ["O", "4e", 0.2934, 0.6353, 0.2471], ["O", "4e", 0.3094, 0.0978, 0.2917], ["O", "4e", 0.3266, 0.5774, 0.6095], ["O", "4e", 0.3244, 0.1084, 0.6531], ["O", "4e", 0.4385, 0.1888, 0.9997]], "relaxed_in": "r²SCAN", "starting_structure": "a measured one from the Crystallography Open Database"}, "values": {"static_permittivity": 7.34, "electronic_permittivity": 2.61, "ionic_permittivity": 4.73, "refractive_index": 1.61, "principal_refractive_indices": [1.603, 1.617, 1.623], "birefringence": 0.02, "reflectance_below_the_gap": 0.055, "electronic_polarisability_Å3_per_formula_unit": 12.4, "static_permittivity_tensor": [[7.23, 0, 0], [0, 6.77, 0], [0, 0, 8.0]], "electronic_permittivity_tensor": [[2.63, 0, 0], [0, 2.62, 0], [0, 0, 2.57]], "born_charges_e": [{"site": "Ba", "mean": 2.69, "tensor": [[3.0, -0.08, 0.08], [0.02, 2.76, -0.03], [-0.07, 0.12, 2.31]]}, {"site": "Mg", "mean": 2.2, "tensor": [[2.08, -0.01, -0.08], [-0.08, 2.31, 0.12], [0.09, 0.14, 2.21]]}, {"site": "P1", "mean": 3.34, "tensor": [[3.25, 0.02, 0.03], [-0.18, 3.23, 0.09], [-0.03, 0.63, 3.54]]}, {"site": "P2", "mean": 3.39, "tensor": [[3.23, 0.21, -0.19], [0.12, 3.57, -0.48], [0.14, -0.16, 3.38]]}, {"site": "O1", "mean": -1.65, "tensor": [[-1.64, -0.05, -0.51], [-0.05, -1.25, -0.18], [-0.6, -0.24, -2.07]]}, {"site": "O2", "mean": -1.71, "tensor": [[-0.95, -0.22, 0.08], [-0.2, -2.15, 1.03], [0.03, 1.06, -2.02]]}, {"site": "O3", "mean": -1.69, "tensor": [[-1.84, 0.3, 0.39], [0.21, -1.65, -0.01], [0.29, -0.1, -1.57]]}, {"site": "O4", "mean": -1.7, "tensor": [[-2.19, 0.19, -0.39], [0.1, -1.55, -0.12], [-0.39, -0.07, -1.36]]}, {"site": "O5", "mean": -1.63, "tensor": [[-1.46, -0.12, 0.23], [-0.14, -1.71, 0.52], [0.19, 0.29, -1.71]]}, {"site": "O6", "mean": -1.65, "tensor": [[-1.29, 0.24, 0.14], [0.26, -2.48, 0.16], [0.08, 0.18, -1.18]]}, {"site": "O7", "mean": -1.6, "tensor": [[-2.19, -0.04, 0.23], [-0.13, -1.08, -0.05], [0.27, 0.05, -1.53]]}], "infrared_active_frequencies_cm-1": [71, 89, 90, 99, 104, 111, 112, 137, 141, 147, 157, 167, 172, 184, 185, 192, 211, 219, 235, 250, 251, 296, 311, 322, 328, 334, 334, 342, 351, 364, 371, 393, 396, 421, 422, 492, 492, 513, 517, 532, 543, 555, 562, 563, 568, 629, 638, 735, 737, 929, 945, 997, 998, 1037, 1039, 1063, 1065, 1119, 1121, 1153, 1176, 1204, 1209], "permittivity_that_each_adds": [0.06, 0.78, 0.08, 0.1, 0.09, 0.27, 0.13, 0.24, 0.21, 0.75, 0.0, 0.03, 0.03, 0.0, 0.01, 0.02, 0.04, 0.0, 0.01, 0.01, 0.02, 0.01, 0.14, 0.34, 0.0, 0.05, 0.08, 0.05, 0.02, 0.21, 0.02, 0.06, 0.01, 0.03, 0.02, 0.06, 0.01, 0.02, 0.01, 0.1, 0.08, 0.07, 0.0, 0.01, 0.01, 0.0, 0.0, 0.02, 0.01, 0.08, 0.08, 0.0, 0.0, 0.02, 0.01, 0.0, 0.07, 0.05, 0.01, 0.06, 0.04, 0.0, 0.01], "other_optical_frequencies_cm-1": [53, 56, 72, 77, 92, 93, 96, 108, 114, 121, 128, 134, 137, 150, 151, 162, 171, 180, 196, 207, 208, 220, 268, 271, 279, 290, 319, 323, 342, 342, 353, 363, 364, 373, 382, 402, 429, 434, 501, 505, 515, 517, 543, 548, 561, 569, 572, 580, 623, 638, 753, 754, 927, 954, 999, 999, 1048, 1053, 1065, 1069, 1102, 1105, 1133, 1134, 1172, 1205], "highest_polar_longitudinal_frequency_cm-1": 1226}, "ground_state": {"method": "r²SCAN", "program": "dft", "energy_above_hull_meV_per_atom": 0, "magnetic_order": "none"}, "notes_on_the_results": {"notes": ["Of the 4.73 that the ions add to the mean permittivity, 0.78 comes from the vibration at 89 cm⁻¹ (kinetic energy 46% Ba, 37% O and 13% P) and 0.75 from that at 147 cm⁻¹ (45% O, 43% Ba and 11% P). The polar vibrations' mean frequency, weighted by what each adds and taken over inverse squares, is 142 cm⁻¹.", "The lowest optical vibration's kinetic energy is 68% Ba and 26% O, and the highest one's 60% O and 40% P.", "The structure's symmetry forbids piezoelectricity."]}, "run_times": {"this_property": ["r²SCAN DFPT Γ-point phonons, permittivity and Born charges with their ground state (44 atoms, 20 k-points, further k-points of its own for the field's response): 3.6 min on 16 vCPUs (AMD EPYC)."]}}